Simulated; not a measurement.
{"formula": "BaAl2O4", "space_group": "P6_322", "property": "thermal expansion", "method": {"name": "harmonic phonons by finite displacements in r²SCAN", "program": "Our DFT code for the forces and phonopy 4.13 for the interpolation, with our own scripts for the force constants and sums", "known_error": "In our tests of r²SCAN, 11 of 136 crystals with a measured structure had an imaginary mode, and in 7 crystals whose lowest mode was at 20i to 73i cm⁻¹, VASP's lay within 9 cm⁻¹ of it."}, "notes": ["The remaining notes are on the crystal's structure and ground state.", "The gap in r²SCAN is typically 20 to 30% too narrow, by our tests."], "caution": "Some of these results are doubtful; see the notes after them.", "structure": {"cell": {"a": 5.203, "c": 8.895}, "sites": [["Ba", "2b", 0, 0, 0.25], ["Al", "4f", "1/3", "2/3", 0.0541], ["O", "2c", "1/3", "2/3", 0.25], ["O", "6g", 0.6463, 0, 0]], "relaxed_in": "r²SCAN", "starting_structure": "a calculated one from the Materials Project"}, "values": {"mean_linear_expansion_at_300_K_1e-6_per_K": null}, "ground_state": {"method": "r²SCAN", "program": "our DFT code", "energy_above_hull_meV_per_atom": 0, "magnetic_order": "none"}, "notes_on_the_results": {"notes": ["No expansion was calculated, since the quasi-harmonic approximation needs every phonon to be real.", "There are imaginary modes at 4 of the 8 wavevectors that were calculated. The lowest calculated mode is 62i cm⁻¹ at M. It has 92% of its kinetic energy on O. O moves furthest. So the crystal would distort at 0 K, unless zero-point motion prevents it. Heat can make such a structure stable, which harmonic phonons can't show."]}, "run_times": {"this_property": ["Our DFT code, r²SCAN single point (14 atoms, 144 k-points): 43 s on 4 vCPUs (Intel Xeon).", "Our DFT code, r²SCAN single point, 74 runs: from 11 s (14 atoms, 144 k-points) to 2.0 min (84 atoms, 24 k-points) on 16 vCPUs (Intel Xeon), summing to 53 min.", "Our DFT code, r²SCAN DFPT permittivity and Born charges with their ground state (14 atoms, 75 k-points, further k-points of its own for the field's response): 9 s on 16 vCPUs (AMD EPYC).", "phonopy, phonon spectrum and thermal properties from given force constants (14 atoms): 7 s on 4 vCPUs (Intel Xeon).", "phonopy, phonon density of states from given force constants (14 atoms): 4 s on 4 vCPUs (Intel Xeon).", "Together these used 14 vCPU-hours."]}}